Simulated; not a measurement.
{"formula": "Ga2SiSe", "space_group": "I-42d", "property": "Seebeck coefficient against doping and temperature", "of": {"carriers": "electrons"}, "method": {"name": "Boltzmann equation at a constant relaxation time, on r²SCAN's bands with spin–orbit coupling", "program": "The DFT code and BoltzTraP2 26.3.1", "known_error": "In our only tests with gaps over 1 eV in r²SCAN, on three oxides and TiCoSb, whose gaps reach 2.2 eV, it fell short of all 14 measured coefficients, typically by a third."}, "notes": ["BoltzTraP2 interpolated the bands from 366 k-points that symmetry leaves distinct, and misses further points near the edges by about 2 meV.", "Each mass is that of one parabolic band with as many electrons and the same conductivity or Seebeck coefficient.", "The values without an axis are for grains of all orientations side by side.", "While one sign of carrier conducts, the coefficient depends on how the relaxation time changes with energy, and not on its length. The second set of values has scattering in proportion to the density of states, which in doped crystals missed measurements by more, nearly always falling short, and sometimes had the wrong sign.", "Doping only moves the Fermi level in the static crystal's bands, which is crude at 10²¹ per cm³. Phonon drag and polarons are left out, and whether the crystal can be so doped or so heated isn't calculated.", "The remaining notes are on the crystal's structure and ground state.", "The gap in r²SCAN is typically 20 to 30% too narrow, by our tests."], "caution": "Some of these results are doubtful; see the notes after them.", "structure": {"cell": {"a": 5.679, "c": 11.481}, "sites": [["Ga", "8d", 0.2233, 0.25, 0.125], ["Si", "4a", 0, 0, 0], ["Se", "4b", 0, 0, 0.5]], "relaxed_in": "r²SCAN", "starting_structure": "a calculated one from the Alexandria database"}, "values": {"net_doping_per_cm3": [1e+18, 1e+19, 1e+20, 1e+21], "seebeck_coefficient_microvolt_per_K": {"300 K": [-452, -262, -112, -45], "600 K": [-575, -379, -203, -87], "900 K": [-652, -456, -269, -123]}, "seebeck_coefficient_with_scattering_by_density_of_states_microvolt_per_K": {"300 K": [-367, -187, -43, -10], "600 K": [-476, -281, -108, -24], "900 K": [-544, -348, -164, -43]}, "seebeck_coefficient_by_axis_microvolt_per_K": {"a": {"300 K": [-455, -263, -112, -47], "600 K": [-576, -380, -204, -89], "900 K": [-655, -459, -271, -126]}, "c": {"300 K": [-449, -258, -111, -43], "600 K": [-572, -376, -201, -83], "900 K": [-648, -452, -264, -115]}}, "conductivity_over_relaxation_time_1e18_per_ohm_m_s": {"300 K": [0.12, 1.2, 11, 83], "600 K": [0.11, 1.1, 10, 79], "900 K": [0.095, 0.94, 9.1, 75]}, "conductivity_over_relaxation_time_by_axis_1e18_per_ohm_m_s": {"a": {"300 K": [0.11, 1.1, 11, 81], "600 K": [0.1, 1.0, 9.9, 78], "900 K": [0.092, 0.92, 8.9, 74]}, "c": {"300 K": [0.13, 1.3, 12, 86], "600 K": [0.11, 1.1, 11, 82], "900 K": [0.1, 0.99, 9.6, 76]}}, "undoped_seebeck_coefficient_microvolt_per_K": {"600 K": -498, "900 K": -320}, "undoped_seebeck_coefficient_with_scattering_by_density_of_states_microvolt_per_K": {"600 K": -779, "900 K": -520}, "undoped_seebeck_coefficient_by_axis_microvolt_per_K": {"a": {"600 K": -452, "900 K": -297}, "c": {"600 K": -585, "900 K": -365}}, "undoped_conductivity_over_relaxation_time_1e18_per_ohm_m_s": {"600 K": 2.8e-05, "900 K": 0.0044}, "undoped_conductivity_over_relaxation_time_by_axis_1e18_per_ohm_m_s": {"a": {"600 K": 2.7e-05, "900 K": 0.0044}, "c": {"600 K": 2.8e-05, "900 K": 0.0045}}, "undoped_carriers_of_each_sign_per_cm3": {"600 K": 190000000000000.0, "900 K": 3.2e+16}, "fermi_level_above_the_conduction_band_bottom_eV": {"300 K": [-0.06, 0.01, 0.11, 0.32], "600 K": [-0.19, -0.07, 0.07, 0.3], "900 K": [-0.36, -0.18, 0.01, 0.27]}, "conductivity_mass_in_electron_masses": {"300 K": [0.25, 0.24, 0.25, 0.34], "600 K": [0.26, 0.26, 0.28, 0.35], "900 K": [0.3, 0.3, 0.31, 0.38]}, "seebeck_mass_in_electron_masses": {"300 K": [0.73, 0.75, 0.89, 1.5], "600 K": [0.94, 0.95, 1.1, 1.5], "900 K": [1.2, 1.2, 1.2, 1.5]}, "highest_power_factor_over_relaxation_time_1e10_W_per_m_K2_s": {"300 K": 17, "600 K": 60, "900 K": 110}, "doping_at_that_power_factor_per_cm3": {"300 K": 1e+21, "600 K": 9e+20, "900 K": 1e+21}, "seebeck_coefficient_at_that_power_factor_microvolt_per_K": {"300 K": -45, "600 K": -91, "900 K": -123}, "with_a_coefficient_of_at_least_100_microvolt_per_K": {"highest_power_factor_over_relaxation_time_1e10_W_per_m_K2_s": {"300 K": 15, "600 K": 60}, "doping_at_that_power_factor_per_cm3": {"300 K": 1e+20, "600 K": 7e+20}, "seebeck_coefficient_at_that_power_factor_microvolt_per_K": {"300 K": -101, "600 K": -100}}, "gap_of_these_bands_eV": 1.3}, "ground_state": {"method": "r²SCAN", "program": "dft", "energy_above_hull_meV_per_atom": 37, "magnetic_order": "none"}, "notes_on_the_results": {"notes": ["The bands have a gap of 1.30 eV, against a gap of 1.39 eV without spin–orbit coupling.", "Within 0.3 eV of their bottom, the conduction bands have minima at the zone-boundary point k = (0.5, 0.5, 0) (2 valleys), at the zone-boundary point k = (0.5, 0.5, 0) (2 valleys, 0.03 eV higher), at Γ (one valley, 0.12 eV higher) and at a point near k = (0, 0, 0.89) (2 valleys, 0.13 eV higher). Here k is in the reciprocal axes of the conventional cell. Valleys with a barrier of under 15 meV between them count as one.", "The undoped values hang on the gap, and the coefficient above all on the assumption that electrons and holes have the same relaxation time. At 600 and 900 K they hold only for a perfect crystal, since a real one's defects can outnumber so few carriers. At 600 K the coefficient can be tens of μV/K off, since the sums count no state over 18 kT from the Fermi level. At 300 K the gap is too wide for the sums to give them.", "The highest power factor is sought among the dopings of 10¹⁷ to 10²¹ per cm³ that give the coefficient the carriers' own sign, and leave the Fermi level within 0.5 eV of the gap. At 300 and 900 K it is still rising at one of those limits. At 300 and 600 K its coefficient is under 100 μV/K in size, so the carriers' own conduction of heat would leave a poor thermoelectric."]}, "run_times": {"this_property": ["r²SCAN+SOC single point with band energies, 4 runs (8 atoms, 75 k-points): from 10 s (bands at 27 k-points) to 36 s (bands at 190 k-points) on 16 vCPUs (AMD EPYC), summing to 89 s.", "BoltzTraP2, band interpolation and Boltzmann transport (8 atoms, 20 bands, 366 irreducible k-points): 13 s on 4 vCPUs (Intel Xeon).", "BoltzTraP2, band interpolation and search for valleys (8 atoms, 20 bands, 366 irreducible k-points): 12 s on 4 vCPUs (Intel Xeon).", "Together these used 25 vCPU-minutes."]}}